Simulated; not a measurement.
{"formula": "Na3PaSe4", "space_group": "Cmmm", "property": "effective masses", "method": {"name": "r²SCAN+rVV10 without spin–orbit coupling or phonons, as the bare bands' conductivity masses, averaged over each edge's carriers at 300 K", "program": "The DFT code and BoltzTraP2 26.3.1"}, "notes": ["A carrier's mass is the harmonic mean over directions.", "The distance to the next band is the least at one k-point, among the states within 0.1 eV of the edge.", "Values are capped at 50 mₑ. A heavier mass is only rough, and the interpolation's noise can make it far too light.", "In reality an actinide's 5f bands are much changed by spin–orbit coupling and by correlation, which are left out, so the figures for any edge that is made of them are only a rough guide.", "Coordinates of k are in the reciprocal axes of the conventional cell.", "The remaining notes are on the crystal's structure and ground state.", "Few compounds of Pa have been made, so a missing competing phase is likelier than usual.", "The gap in r²SCAN+rVV10 is typically 20 to 30% too narrow, by our tests.", "With spin–orbit coupling a gap in r²SCAN+rVV10 is usually too narrow, so it needn't be nearer the real one than the gap without."], "caution": "Some of these results are doubtful; see the notes after them.", "structure": {"cell": {"a": 8.341, "b": 11.581, "c": 4.211}, "sites": [["Na", "2a", 0, 0, 0], ["Na", "4f", 0.25, 0.25, 0.5], ["Pa", "2b", 0.5, 0, 0], ["Se", "4h", 0.2702, 0, 0.5], ["Se", "4i", 0, 0.2679, 0]], "relaxed_in": "r²SCAN+rVV10", "starting_structure": "a calculated one from the Open Quantum Materials Database"}, "values": {"electron_mass_mₑ": 9.4, "electron_masses_by_direction_mₑ": {"along c": 4.0, "along a": 14, "along b": "over 50"}, "electron_density_of_states_mass_mₑ": 11, "effective_density_of_conduction_states_at_300_K_per_cm3": 9.5e+20, "conduction_bottom_at": "zone-boundary point k = (0, 1, 0.5)", "distance_to_the_next_conduction_band_eV": 0.05, "hole_mass_mₑ": 2.7, "hole_masses_by_direction_mₑ": {"along b": 2.4, "along a": 2.8, "along c": 3.1}, "hole_density_of_states_mass_mₑ": 5.3, "effective_density_of_valence_states_at_300_K_per_cm3": 3.1e+20, "valence_top_at": "near k = (0, 0.5, 0)", "distance_to_the_next_valence_band_eV": 0.14}, "ground_state": {"method": "r²SCAN+rVV10", "program": "dft", "energy_above_hull_meV_per_atom": 28, "magnetic_order": "none"}, "notes_on_the_results": {"notes": ["Electrons, whose edge lies at the zone-boundary point k = (0, 1, 0.5): 4.05 mₑ along c, 14.2 along a and 430 along b, with a harmonic mean of 9.39. Their density-of-states mass, with all bands and valleys, is 11.3 mₑ. At the edge's own wavevector, the next band lies 0.12 eV higher. Among the states within 0.1 eV of the edge, that vertical distance falls to about 0.05 eV.", "The remaining notes are on the crystal's structure and ground state.", "The crystal lies 28 meV per atom above another structure of this formula, one built by analogy with a form of Li₃PaSe₄, in space group P2/c."], "on_the_method": {"known_error": "We have no test on bands as narrow as its electrons', whose masses depend strongly on the functional, and whose real carriers often hop as small polarons."}}, "run_times": {"this_property": ["r²SCAN+rVV10 single point with band energies, 3 runs (8 atoms, 54 k-points): from 9 s (bands at 2 k-points) to 22 s (bands at 54 k-points) on 4 vCPUs (Intel Xeon), summing to 42 s.", "r²SCAN+rVV10 single point with band energies, 4 runs (8 atoms, 54 k-points): from 5 s (bands at 284 k-points) to 11 s (bands at 320 k-points) on 16 vCPUs, summing to 33 s.", "BoltzTraP2, band interpolation and Boltzmann transport (8 atoms, 9 bands, 578 irreducible k-points): 21 s on 4 vCPUs (AMD EPYC).", "Together these used 13 vCPU-minutes."]}}